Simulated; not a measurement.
{"formula": "CoNbO4", "space_group": "C2/m", "property": "point defect", "of": {"defect": "N on O's site", "site": ["O", "4i", 0.2635, 0, 0.6384]}, "method": {"name": "r²SCAN supercell at one k-point, searched from several starting structures in PBEsol, corrected for its size, and set against HSE06's band edges", "program": "VASP 6.6.1, with our DFT code for the band edges and the permittivity, and pydefect 0.10.1 for the correction", "known_error": "Twenty-four acceptors' levels were 0.26 eV from measured ones on average, and mostly too deep; formation energies were 0.5 eV off for Schottky and Frenkel pairs, nearly all in halides, and a like calculation of neutral oxygen vacancies was 0.8 eV off."}, "notes": ["The remaining notes are on the crystal's structure and ground state.", "The gap in r²SCAN is typically 20 to 30% too narrow, by our tests."], "caution": "Some of these results are doubtful; see the notes after them.", "structure": {"cell": {"a": 12.076, "b": 3.794, "c": 6.447, "beta": 107.84}, "sites": [["Co", "4i", 0.2047, 0, 0.3278], ["Nb", "4i", 0.1048, 0, 0.7371], ["O", "4i", 0.0571, 0, 0.3623], ["O", "4i", 0.1438, 0, 0.0272], ["O", "4i", 0.2635, 0, 0.6384], ["O", "4i", 0.3582, 0, 0.3021]], "relaxed_in": "r²SCAN", "starting_structure": "a measured one from the Crystallography Open Database"}, "values": {"host_band_gap_eV": 3.37, "stable_charges": [1, 0, -1], "transition_levels": [{"charges": "+1/0", "above_valence_band_eV": 1.36, "below_conduction_band_eV": 2.01}, {"charges": "0/-1", "above_valence_band_eV": 2.24, "below_conduction_band_eV": 1.13}], "formation_energy_with_fermi_level_at_valence_band_top_eV": {"+1": 2.48, "0": 3.84, "-1": 6.08}, "formation_energy_with_fermi_level_in_mid_gap_eV": 3.84, "growth_for_these_energies": {"chemical_potentials_from_elements_at_0_K_eV": {"N": -1.03, "O": -0.78}, "in_equilibrium_with": ["the phases into which the crystal would decompose, in its place", "N₂ gas at 1000 K and 1 bar", "solid Co₂O₃ (structure by analogy)", "solid Co₃O₄ from the Materials Project"]}, "unpaired_electrons": {"+1": 0, "0": 1, "-1": 0}, "capture_of_a_carrier": {"charge_before": -1, "captures": "hole", "zero_phonon_line_eV": 2.24, "relaxation_energy_eV": 0.4, "mean_phonon_energy_meV": 70, "huang_rhys_factor": 5.7, "classical_barrier_to_nonradiative_capture_eV": 2.13, "emission_peak_if_radiative_eV": 1.84, "emission_width_at_300_K_eV": 0.42}}, "ground_state": {"method": "r²SCAN", "program": "our DFT code", "energy_above_hull_meV_per_atom": 38, "magnetic_order": "none"}, "notes_on_the_results": {"notes": ["Charges from +1 to −1 were calculated, in a supercell of 96 atoms whose images lie 10.0 Å apart. There, at one mean-value k-point, away from Γ, VASP relaxed eleven defect structures with PBEsol, and then, with r²SCAN, the best at each charge that the defect held. A relaxation stops, often at its first step in the second functional, once it is predicted to gain under 4 meV more in the first or 8 meV in the second, and that gain is counted. One that runs out of steps may have up to 50 meV left. The size correction (after Kumagai and Oba) uses a static permittivity of 8.9 to 18.2 by axis. Of three sites it is on the one that is lowest at a charge of −1, by 0.91 and 1.07 eV in PBEsol. Its other charges were started only there, and on another site its levels may differ. Of the four sites that O has, only three were calculated.", "Aligned by the mean electrostatic potential, HSE06's valence-band top lies 1.46 eV below r²SCAN's, and its conduction-band bottom 0.80 eV above r²SCAN's, whose gap is 1.11 eV with the supercell's settings. Unless it is said below, a deep level stays put while those edges move, so its depth changes by that edge's shift.", "At a charge of −1, it has 3 Co at 1.86 Å and 1 Nb at 2.15 Å, where O had 3 Co at 1.91 to 1.93 Å and 1 Nb at 2.20 Å. At a charge of 0, with one unpaired electron and 81% of the atoms' spin on one N and three Co, it has 3 Co at 1.81 to 1.84 Å and 1 Nb at 2.35 Å, where O had 3 Co at 1.91 to 1.93 Å and 1 Nb at 2.20 Å. At a charge of +1, it has 3 Co at 1.77 to 1.82 Å, where O had 3 Co at 1.91 to 1.93 Å and 1 Nb at 2.20 Å (of which 1 Nb is now 2.57 Å away), and lies 0.3 Å off the site.", "By these energies the crystal can't form from O₂ at 1000 K and 1 bar (−1.10 eV for O), so, of the growths that its competing phases allow, the one that needs the least of that gas is taken, whether or not it is the best. These energies put the crystal 38 meV per atom above its competing phases of other formulas, so it is taken as level with them, which narrows the chemical potentials' range or fixes them.", "At a charge of −1 the defect can capture a hole from the valence-band top, which frees 2.24 eV. The atoms then move, by 1.0 amu^½ Å in mass-weighted distance, and give 0.40 eV to phonons, so the emission peaks at 1.84 eV. Of that relaxation, 0.09 eV is the correction for the cell's size, mostly for the ions' polarisation beyond it. The motion and its forces are only those within the cell. By the forces that set off that motion, the phonons' mean energy is 70 meV, and so the Huang–Rhys factor is 5.7. That makes the band 0.39 eV wide at half its height in the cold, and 0.42 eV at 300 K. The two states' parabolas cross 2.1 eV up, which is the classical barrier to capture without light. Any error in HSE06's gap passes into these energies. Stiff modes rule the phonons' mean energy, so the Huang–Rhys factor is a lower bound. In our tests in GaN, this method's emission peaks were 0.15 to 0.9 eV too low.", "Not every starting structure settled in the search for a distortion that traps a hole at a charge of −1, so a lower state at a charge of 0 may have been missed.", "The level (+1/0) lies inside r²SCAN's own valence band, and would leave the gap if it moved with that edge to HSE06's. Only the nearest neighbours are listed, so longer bonds may be left out. The host's Co may turn high-spin beside a defect, which wasn't sought, so lower states may have been missed. HSE06 may make the gap of a non-magnetic compound of Co far too wide, as it does pyrite's by over 1 eV, so levels may lie nearer one edge or both than is given. The edges' error also passes into the formation energies of charged states, and of those with a shallow or localised carrier.", "The remaining notes are on the crystal's structure and ground state.", "Learned potentials relaxed some other structures of this formula and put them higher, and DFT didn't calculate them, so one may still be lower."]}, "run_times": {"this_property": ["Our DFT code, r²SCAN single point (12 atoms, 72 k-points): 6 s on 4 vCPUs (AMD EPYC).", "Our DFT code, HSE06 single point with band energies (12 atoms, 135 k-points, bands at 4 k-points): 2.2 min on 16 vCPUs (AMD EPYC).", "Our DFT code, r²SCAN single point with band energies (12 atoms, 128 k-points, bands at 4 k-points): 12 s on 4 vCPUs (AMD EPYC).", "Our DFT code, r²SCAN DFPT Γ-point phonons, permittivity and Born charges with their ground state (12 atoms, 160 k-points, further k-points of its own for the field's response): 1.7 min on 16 vCPUs (AMD EPYC).", "pydefect, finite-size charge corrections, 11 runs: 2 to 3 s each on 4 vCPUs, summing to 24 s.", "Its runs, timed or not, include those on the perfect crystal, and any on an element, but not those behind its hull of competing phases."]}}